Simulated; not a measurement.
{"formula": "Y7Ir2Se2", "space_group": "Imm2", "property": "orbital make-up of the electronic states", "method": {"name": "r²SCAN, with Löwdin's projections of the states", "program": "our DFT code", "known_error": "In our tests on 61 crystals, our DFT code and VASP agreed within 0.05 eV on a centre and 1 point on a share nine times in ten, but another choice of orbitals often changes a share by 10 to 60% of itself, and typically moves a centre by 0.1 eV, or by 0.3 for an early metal's d and 0.7 for a metal's p."}, "notes": ["Our DFT code projects the states on free atoms' orbitals, made orthogonal by Löwdin's method, and our own script averages over energy, so counts and shares are approximate.", "A shell's centre is the mean energy of the middle 80% of its filled states, over all its element's atoms, and its marks are the means around their 10% and 90% points. Its count includes its share of the bonds, so a formally empty shell has one too.", "Energies are from the Fermi level, and states are counted down to −12 eV, or −17 for Y 4d and Se 4p. A shell may have gaps between its marks, so its centre is a mean and needn't be a level. Weight in a distant band can pull a mark far out, and the centre too.", "Densities of states are of both spins, and are converged to about 5%, except beside narrow peaks and in dips. Those at the Fermi level are averaged over about 0.1 eV, so beside a steep edge they take in its tail.", "The rest of the states lies in shells that aren't named, such as most elements' outer s, or in no orbital, as between the atoms. Most metals' empty p shells aren't projected on, so their neighbours' counts and shares take in part of that weight.", "The d shell of Y is wide enough to take in part of the neighbours' states, so its weight in the filled states and at the Fermi level can be too high.", "These states are calculated without spin–orbit coupling, which would split Ir 5d and Se 4p."], "values": {"filled_shells": {"Y 4d": {"electrons_per_atom": 2.0, "centre_eV": -2.09, "lower_mark_eV": -5.0, "upper_mark_eV": -0.3}, "Ir 5d": {"electrons_per_atom": 8.1, "centre_eV": -2.71, "lower_mark_eV": -3.2, "upper_mark_eV": -2.1}, "Se 4p": {"electrons_per_atom": 4.7, "centre_eV": -4.55, "lower_mark_eV": -5.5, "upper_mark_eV": -2.9}}, "states_at_the_fermi_level_per_eV_per_atom": 0.54, "mean_states_per_eV_per_atom_in_ranges_from_the_fermi_level": {"−1.5 to 0 eV": 0.61, "−0.3 to 0 eV": 0.69, "0 to 0.3 eV": 0.63, "0 to 1.5 eV": 0.8}, "shares_at_the_fermi_level_percent": {"Y 4d": 77, "Ir 5d": 7, "Se 4p": 1, "the rest": 15}, "states_at_the_fermi_level_per_eV_per_atom_of_its_element": {"Y 4d": 0.66, "Ir 5d": 0.2, "Se 4p": 0.03}}, "structure": {"cell": {"a": 3.923, "b": 15.233, "c": 9.252}, "sites": [["Y", "2a", 0, 0, 0], ["Y", "4d", 0, 0.1235, 0.4068], ["Y", "4d", 0, 0.3162, 0.6195], ["Y", "4d", 0, 0.3605, 0.2548], ["Ir", "4d", 0, 0.2408, 0.9209], ["Se", "2a", 0, 0, 0.6559], ["Se", "2b", 0, 0.5, 0.7515]], "relaxed_in": "r²SCAN", "starting_structure": "a calculated one, made by putting other elements into a structure from the Materials Project or the Crystallography Open Database and relaxing it with the learned potential PET-OMat"}, "ground_state": {"method": "r²SCAN", "program": "our DFT code", "energy_above_hull_meV_per_atom": 13, "magnetic_order": "none"}, "notes_on_the_results": {"notes": ["Within 1.5 eV of the Fermi level the density of states, per eV and atom and averaged over about 0.1 eV, is highest (1.05) at +1.40 eV. Within 1.5 eV of the Fermi level it is lowest (0.20) at the lower end of that range."]}, "run_times": {"this_property": ["Our DFT code, r²SCAN single point with density of states (11 atoms, 10×10×10 k-mesh, 18×18×18 k-mesh for the density of states): 3.3 min on 16 vCPUs (AMD EPYC)."]}}